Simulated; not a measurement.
{"material": "amorphous Ga₀.₅Si₀.₅O₁.₅N₀.₁₇ on GaN", "family": "amorphous insulators on GaN and silicon carbide", "design": {"channel": "GaN", "host": "Si", "guest": "Ga", "share": 0.5, "nitrogen": 0.1}, "what": "one periodic stack of amorphous Ga₀.₅Si₀.₅O₁.₅N₀.₁₇ and GaN(0001), with two interfaces", "formula": "Ga144H18N128O81Si24", "method": "Quenched from the melt with the learned potential PET-MAD, and partly relaxed in r²SCAN with the channel's inner planes held. The barriers use this stack's line-up, HSE06 edges for the channel, and dielectric-dependent PBE0 edges for the vibrating glass. The channel is two mirrored halves, whose backs are capped with hydrogen and face each other across a gap.", "check_against_measurements": {"summary": "Barriers for holes were compared with 18 photoemission values from three groups, mostly of simple oxides on GaN. A change of insulator within one group's values was 0.63 eV off, against 1.03 eV for predicting no change, but among the metal oxides alone it was hardly better than predicting no change. Barriers for electrons failed the same check (1.6 eV off, no better than no change), and oxynitrides, the interface's own dipole and the other properties are unchecked.", "properties": {"barrier for holes": {"bar": "missed, with an error in a change of 0.63 eV, where 0.5 was allowed and predicting no change gives 1.03", "least_change_taken_as_resolved": "0.65 eV"}}, "failed": {"barrier for electrons": "an error in a change of 1.63 eV, against a bar of 0.50 and 1.60 for predicting no change"}}, "known_limit": "Against 12 measured cases on GaN and SiC, ten of this method's conduction edges were within about 0.8 eV, as often high as low. MgO's was about 3 eV too low, and that of an oxide of Al and Ti 1.5 eV too high. So a change in the barrier for electrons between insulators was no better than predicting none.", "caveats": ["By our own rule, a cell is partly crystallised if its cations' strongest Bragg peak is over half a perfect crystal's. Glassy ones have 0.15 to 0.4 of it, and some lie between.", "The hybrid's gaps of these glasses can miss those of real films by about 2 eV either way. Silica's is 9.9 eV against a measured 8.9 (Afanas'ev and Stesmans, 2000), and MgO's barriers on GaN are 2.3 eV for holes and 0.1 for electrons, against a measured 1.2 and 2.8 (Supardan and colleagues, 2019)."], "against_photoemission": "This very pair wasn't compared. In the check's Ga₂O₃ on GaN, the insulator's conduction edge over the channel's valence edge is 0.38 eV below one group's measured value, and the barrier for holes is within 0.1 eV of one group's measured value. In the check's SiO₂ on GaN, the barrier for holes is within 0.1 eV of the median of 2 series of measurements (whose values span 1.2 eV). Nitrogen moves the valence edge, and this design may miss by another amount.", "quench_ps": 13.8, "partly_crystallised": false, "strongest_bragg_peak_of_the_cations": 0.2, "barriers_ev": {"electrons": 2.29, "holes": 0.913}, "r2scan_gap_at_one_k_point_ev": 0.656, "largest_force_left_ev_angstrom": 0.106, "structure_from_learned_potential": {"lattice_angstrom": [[9.567, 5.524, 0.0], [-9.567, 5.524, 0.0], [0.0, 0.0, 47.893]], "sites_fractional": [["Ga", 0.0055, 0.5055, 0.5826], ["Ga", 0.1734, 0.8393, 0.5827], ["Ga", 0.0087, 0.0037, 0.5872], ["Ga", 0.1649, 0.3302, 0.5838], ["Ga", 0.3318, 0.6647, 0.5862], ["Ga", 0.3337, 0.1749, 0.5854], ["Ga", 0.5143, 0.4961, 0.5875], ["Ga", 0.6697, 0.8365, 0.5819], ["Ga", 0.5088, 0.0048, 0.5857], ["Ga", 0.6672, 0.345, 0.5862], ["Ga", 0.8432, 0.6742, 0.5842], ["Ga", 0.8424, 0.1874, 0.5899], ["N", 0.1725, 0.6707, 0.5708], ["N", 0.3437, 0.0098, 0.5732], ["N", 0.1654, 0.164, 0.5702], ["N", 0.342, 0.5003, 0.5754], ["N", 0.5005, 0.8327, 0.573], ["N", 0.5001, 0.3318, 0.5706], ["N", 0.6707, 0.6709, 0.5727], ["N", 0.8378, 0.0088, 0.5768], ["N", 0.6698, 0.1748, 0.5733], ["N", 0.8368, 0.5036, 0.5719], ["N", 0.006, 0.8406, 0.5713], ["N", 0.0025, 0.3387, 0.5709], ["Ga", 0.1673, 0.6669, 0.5306], ["Ga", 0.3357, 0.0028, 0.5317], ["Ga", 0.1667, 0.1658, 0.5307], ["Ga", 0.3348, 0.4997, 0.5325], ["Ga", 0.4988, 0.8332, 0.5312], ["Ga", 0.4999, 0.3327, 0.5309], ["Ga", 0.6665, 0.6658, 0.5312], ["Ga", 0.836, 0.0034, 0.5324], ["Ga", 0.6674, 0.1684, 0.5323], ["Ga", 0.8331, 0.4995, 0.5311], ["Ga", 0.0007, 0.835, 0.531], ["Ga", 0.9995, 0.333, 0.531], ["N", 0.0, 0.5, 0.5182], ["N", 0.1667, 0.8333, 0.5182], ["N", 0.0, 0.0, 0.5182], ["N", 0.1667, 0.3333, 0.5182], ["N", 0.3333, 0.6667, 0.5182], ["N", 0.3333, 0.1667, 0.5182], ["N", 0.5, 0.5, 0.5182], ["N", 0.6667, 0.8333, 0.5182], ["N", 0.5, 0.0, 0.5182], ["N", 0.6667, 0.3333, 0.5182], ["N", 0.8333, 0.6667, 0.5182], ["N", 0.8333, 0.1667, 0.5182], ["Ga", 0.0, 0.5, 0.4774], ["Ga", 0.1667, 0.8333, 0.4774], ["Ga", 0.0, 0.0, 0.4774], ["Ga", 0.1667, 0.3333, 0.4774], ["Ga", 0.3333, 0.6667, 0.4774], ["Ga", 0.3333, 0.1667, 0.4774], ["Ga", 0.5, 0.5, 0.4774], ["Ga", 0.6667, 0.8333, 0.4774], ["Ga", 0.5, 0.0, 0.4774], ["Ga", 0.6667, 0.3333, 0.4774], ["Ga", 0.8333, 0.6667, 0.4774], ["Ga", 0.8333, 0.1667, 0.4774], ["N", 0.1667, 0.6667, 0.464], ["N", 0.3333, 1.0, 0.464], ["N", 0.1667, 0.1667, 0.464], ["N", 0.3333, 0.5, 0.464], ["N", 0.5, 0.8333, 0.464], ["N", 0.5, 0.3333, 0.464], ["N", 0.6667, 0.6667, 0.464], ["N", 0.8333, 1.0, 0.464], ["N", 0.6667, 0.1667, 0.464], ["N", 0.8333, 0.5, 0.464], ["N", 0.0, 0.8333, 0.464], ["N", 1.0, 0.3333, 0.464], ["Ga", 0.1667, 0.6667, 0.4232], ["Ga", 0.3333, 1.0, 0.4232], ["Ga", 0.1667, 0.1667, 0.4232], ["Ga", 0.3333, 0.5, 0.4232], ["Ga", 0.5, 0.8333, 0.4232], ["Ga", 0.5, 0.3333, 0.4232], ["Ga", 0.6667, 0.6667, 0.4232], ["Ga", 0.8333, 1.0, 0.4232], ["Ga", 0.6667, 0.1667, 0.4232], ["Ga", 0.8333, 0.5, 0.4232], ["Ga", 0.0, 0.8333, 0.4232], ["Ga", 1.0, 0.3333, 0.4232], ["N", 0.0, 0.5, 0.4098], ["N", 0.1667, 0.8333, 0.4098], ["N", 0.0, 0.0, 0.4098], ["N", 0.1667, 0.3333, 0.4098], ["N", 0.3333, 0.6667, 0.4098], ["N", 0.3333, 0.1667, 0.4098], ["N", 0.5, 0.5, 0.4098], ["N", 0.6667, 0.8333, 0.4098], ["N", 0.5, 0.0, 0.4098], ["N", 0.6667, 0.3333, 0.4098], ["N", 0.8333, 0.6667, 0.4098], ["N", 0.8333, 0.1667, 0.4098], ["Ga", 0.0, 0.5, 0.3689], ["Ga", 0.1667, 0.8333, 0.3689], ["Ga", 0.0, 0.0, 0.3689], ["Ga", 0.1667, 0.3333, 0.3689], ["Ga", 0.3333, 0.6667, 0.3689], ["Ga", 0.3333, 0.1667, 0.3689], ["Ga", 0.5, 0.5, 0.3689], ["Ga", 0.6667, 0.8333, 0.3689], ["Ga", 0.5, 0.0, 0.3689], ["Ga", 0.6667, 0.3333, 0.3689], ["Ga", 0.8333, 0.6667, 0.3689], ["Ga", 0.8333, 0.1667, 0.3689], ["N", 0.1667, 0.6667, 0.3556], ["N", 0.3333, 1.0, 0.3556], ["N", 0.1667, 0.1667, 0.3556], ["N", 0.3333, 0.5, 0.3556], ["N", 0.5, 0.8333, 0.3556], ["N", 0.5, 0.3333, 0.3556], ["N", 0.6667, 0.6667, 0.3556], ["N", 0.8333, 1.0, 0.3556], ["N", 0.6667, 0.1667, 0.3556], ["N", 0.8333, 0.5, 0.3556], ["N", 0.0, 0.8333, 0.3556], ["N", 1.0, 0.3333, 0.3556], ["H", 0.3333, 1.0, 0.3343], ["H", 0.1667, 0.1667, 0.3343], ["H", 0.3333, 0.5, 0.3343], ["H", 0.5, 0.8333, 0.3343], ["H", 0.6667, 0.6667, 0.3343], ["H", 0.6667, 0.1667, 0.3343], ["H", 0.8333, 0.5, 0.3343], ["H", 0.0, 0.8333, 0.3343], ["H", 1.0, 0.3333, 0.3343], ["Ga", 0.0014, 0.5023, 0.9991], ["Ga", 0.164, 0.8268, 0.9968], ["Ga", 0.0028, 0.0015, 0.0029], ["Ga", 0.1717, 0.3361, 0.0028], ["Ga", 0.3477, 0.6649, 0.997], ["Ga", 0.332, 0.1652, 0.9992], ["Ga", 0.4987, 0.4945, 0.0016], ["Ga", 0.6719, 0.835, 0.9994], ["Ga", 0.4972, 0.0015, 0.9966], ["Ga", 0.6674, 0.3315, 0.0008], ["Ga", 0.8289, 0.6666, 0.0018], ["Ga", 0.8338, 0.1677, 0.0018], ["N", 0.1742, 0.664, 0.0109], ["N", 0.3278, 0.9961, 0.0115], ["N", 0.1709, 0.1671, 0.0149], ["N", 0.3361, 0.5008, 0.015], ["N", 0.5054, 0.8391, 0.0114], ["N", 0.4993, 0.3258, 0.0136], ["N", 0.6638, 0.6668, 0.0141], ["N", 0.8359, 0.0034, 0.0142], ["N", 0.6651, 0.1625, 0.0135], ["N", 0.8351, 0.5015, 0.0135], ["N", 0.0006, 0.8322, 0.0132], ["N", 0.0007, 0.3359, 0.013], ["Ga", 0.1687, 0.6666, 0.0528], ["Ga", 0.3325, 0.9992, 0.053], ["Ga", 0.1683, 0.1669, 0.055], ["Ga", 0.3342, 0.5015, 0.0548], ["Ga", 0.5005, 0.8345, 0.0528], ["Ga", 0.4995, 0.3318, 0.0543], ["Ga", 0.6661, 0.6671, 0.0545], ["Ga", 0.8331, 0.0001, 0.0547], ["Ga", 0.6653, 0.165, 0.054], ["Ga", 0.8338, 0.5, 0.0543], ["Ga", 0.0011, 0.833, 0.0541], ["Ga", 0.0001, 0.3342, 0.0543], ["N", 0.0, 0.5, 0.0676], ["N", 0.1667, 0.8333, 0.0676], ["N", 0.0, 0.0, 0.0676], ["N", 0.1667, 0.3333, 0.0676], ["N", 0.3333, 0.6667, 0.0676], ["N", 0.3333, 0.1667, 0.0676], ["N", 0.5, 0.5, 0.0676], ["N", 0.6667, 0.8333, 0.0676], ["N", 0.5, 0.0, 0.0676], ["N", 0.6667, 0.3333, 0.0676], ["N", 0.8333, 0.6667, 0.0676], ["N", 0.8333, 0.1667, 0.0676], ["Ga", 0.0, 0.5, 0.1085], ["Ga", 0.1667, 0.8333, 0.1085], ["Ga", 0.0, 0.0, 0.1085], ["Ga", 0.1667, 0.3333, 0.1085], ["Ga", 0.3333, 0.6667, 0.1085], ["Ga", 0.3333, 0.1667, 0.1085], ["Ga", 0.5, 0.5, 0.1085], ["Ga", 0.6667, 0.8333, 0.1085], ["Ga", 0.5, 0.0, 0.1085], ["Ga", 0.6667, 0.3333, 0.1085], ["Ga", 0.8333, 0.6667, 0.1085], ["Ga", 0.8333, 0.1667, 0.1085], ["N", 0.1667, 0.6667, 0.1218], ["N", 0.3333, 1.0, 0.1218], ["N", 0.1667, 0.1667, 0.1218], ["N", 0.3333, 0.5, 0.1218], ["N", 0.5, 0.8333, 0.1218], ["N", 0.5, 0.3333, 0.1218], ["N", 0.6667, 0.6667, 0.1218], ["N", 0.8333, 1.0, 0.1218], ["N", 0.6667, 0.1667, 0.1218], ["N", 0.8333, 0.5, 0.1218], ["N", 0.0, 0.8333, 0.1218], ["N", 1.0, 0.3333, 0.1218], ["Ga", 0.1667, 0.6667, 0.1627], ["Ga", 0.3333, 1.0, 0.1627], ["Ga", 0.1667, 0.1667, 0.1627], ["Ga", 0.3333, 0.5, 0.1627], ["Ga", 0.5, 0.8333, 0.1627], ["Ga", 0.5, 0.3333, 0.1627], ["Ga", 0.6667, 0.6667, 0.1627], ["Ga", 0.8333, 1.0, 0.1627], ["Ga", 0.6667, 0.1667, 0.1627], ["Ga", 0.8333, 0.5, 0.1627], ["Ga", 0.0, 0.8333, 0.1627], ["Ga", 1.0, 0.3333, 0.1627], ["N", 0.0, 0.5, 0.176], ["N", 0.1667, 0.8333, 0.176], ["N", 0.0, 0.0, 0.176], ["N", 0.1667, 0.3333, 0.176], ["N", 0.3333, 0.6667, 0.176], ["N", 0.3333, 0.1667, 0.176], ["N", 0.5, 0.5, 0.176], ["N", 0.6667, 0.8333, 0.176], ["N", 0.5, 0.0, 0.176], ["N", 0.6667, 0.3333, 0.176], ["N", 0.8333, 0.6667, 0.176], ["N", 0.8333, 0.1667, 0.176], ["Ga", 0.0, 0.5, 0.2169], ["Ga", 0.1667, 0.8333, 0.2169], ["Ga", 0.0, 0.0, 0.2169], ["Ga", 0.1667, 0.3333, 0.2169], ["Ga", 0.3333, 0.6667, 0.2169], ["Ga", 0.3333, 0.1667, 0.2169], ["Ga", 0.5, 0.5, 0.2169], ["Ga", 0.6667, 0.8333, 0.2169], ["Ga", 0.5, 0.0, 0.2169], ["Ga", 0.6667, 0.3333, 0.2169], ["Ga", 0.8333, 0.6667, 0.2169], ["Ga", 0.8333, 0.1667, 0.2169], ["N", 0.1667, 0.6667, 0.2303], ["N", 0.3333, 1.0, 0.2303], ["N", 0.1667, 0.1667, 0.2303], ["N", 0.3333, 0.5, 0.2303], ["N", 0.5, 0.8333, 0.2303], ["N", 0.5, 0.3333, 0.2303], ["N", 0.6667, 0.6667, 0.2303], ["N", 0.8333, 1.0, 0.2303], ["N", 0.6667, 0.1667, 0.2303], ["N", 0.8333, 0.5, 0.2303], ["N", 0.0, 0.8333, 0.2303], ["N", 1.0, 0.3333, 0.2303], ["H", 0.3333, 1.0, 0.2516], ["H", 0.1667, 0.1667, 0.2516], ["H", 0.3333, 0.5, 0.2516], ["H", 0.5, 0.8333, 0.2516], ["H", 0.6667, 0.6667, 0.2516], ["H", 0.6667, 0.1667, 0.2516], ["H", 0.8333, 0.5, 0.2516], ["H", 0.0, 0.8333, 0.2516], ["H", 1.0, 0.3333, 0.2516], ["O", 0.9941, 0.4401, 0.8415], ["O", 0.2723, 0.9555, 0.8543], ["O", 0.5495, 0.1836, 0.6465], ["Ga", 0.5274, 0.568, 0.8276], ["Si", 0.5773, 0.9589, 0.7545], ["O", 0.4766, 0.0099, 0.9592], ["O", 0.4768, 0.934, 0.8291], ["O", 0.6568, 0.8937, 0.8612], ["O", 0.2971, 0.1552, 0.9558], ["N", 0.0474, 0.6291, 0.8857], ["Si", 0.4674, 0.5647, 0.9444], ["Ga", 0.478, 0.8153, 0.6439], ["O", 0.0771, 0.5822, 0.7137], ["O", 0.067, 0.0146, 0.6267], ["Si", 0.4364, 0.4102, 0.7019], ["Si", 0.4051, 0.9198, 0.7029], ["Si", 0.741, 0.0611, 0.8619], ["O", 0.5364, 0.4444, 0.7285], ["Si", 0.0005, 0.9229, 0.7324], ["O", 0.9732, 0.8654, 0.8119], ["O", 0.5235, 0.2146, 0.9088], ["O", 0.0128, 0.2627, 0.7043], ["O", 0.0758, 0.1745, 0.922], ["O", 0.0295, 0.5162, 0.6215], ["Si", 0.3843, 0.2499, 0.8067], ["Si", 0.6737, 0.2621, 0.8943], ["Ga", 0.4093, 0.0827, 0.935], ["N", 0.7385, 0.0775, 0.7374], ["O", 0.897, 0.7445, 0.9187], ["O", 0.292, 0.2545, 0.8791], ["Si", 0.6645, 0.1322, 0.6438], ["Si", 0.0951, 0.7355, 0.7029], ["Si", 0.4429, 0.6727, 0.7795], ["O", 0.8378, 0.8741, 0.7373], ["Si", 0.6064, 0.6802, 0.6708], ["Ga", 0.265, 0.0804, 0.8799], ["O", 0.1352, 0.7897, 0.9594], ["Si", 0.168, 0.1907, 0.9505], ["O", 0.2832, 0.0576, 0.6645], ["O", 0.4647, 0.3847, 0.8261], ["O", 0.4673, 0.3188, 0.6795], ["Ga", 0.9191, 0.2853, 0.8191], ["O", 0.318, 0.2412, 0.6201], ["O", 0.8711, 0.6932, 0.6216], ["Si", 0.8234, 0.3238, 0.9493], ["O", 0.0881, 0.2591, 0.6179], ["O", 0.7086, 0.6181, 0.6654], ["Si", 0.1654, 0.1882, 0.6343], ["O", 0.7104, 0.0961, 0.6729], ["O", 0.2487, 0.848, 0.7151], ["O", 0.8227, 0.9114, 0.9161], ["O", 0.5717, 0.8285, 0.771], ["O", 0.1744, 0.3941, 0.8751], ["O", 0.5395, 0.0532, 0.7732], ["O", 0.4801, 0.5982, 0.8626], ["Ga", 0.0862, 0.1987, 0.8827], ["O", 0.488, 0.557, 0.7724], ["O", 0.6879, 0.3112, 0.9636], ["O", 0.0198, 0.3917, 0.7444], ["Ga", 0.8805, 0.2315, 0.7618], ["Ga", 0.8452, 0.5, 0.7872], ["O", 0.0726, 0.0184, 0.8768], ["Si", 0.774, 0.7615, 0.9395], ["O", 0.2493, 0.8813, 0.8006], ["Ga", 0.0827, 0.8235, 0.7835], ["O", 0.2755, 0.3256, 0.7127], ["O", 0.1579, 0.2169, 0.6663], ["O", 0.3593, 0.4746, 0.9204], ["Ga", 0.4768, 0.7787, 0.8485], ["O", 0.8587, 0.5874, 0.8243], ["Ga", 0.9167, 0.8652, 0.8891], ["N", 0.0883, 0.9716, 0.7626], ["O", 0.7599, 0.8695, 0.9638], ["O", 0.8567, 0.7344, 0.8619], ["O", 0.4319, 0.6636, 0.814], ["O", 0.9065, 0.1342, 0.8688], ["O", 0.3023, 0.6371, 0.7635], ["O", 0.5756, 0.9871, 0.6232], ["Ga", 0.888, 0.5401, 0.8613], ["O", 0.4285, 0.2943, 0.7744], ["O", 0.9581, 0.4817, 0.9582], ["Si", 0.9125, 0.4018, 0.644], ["Ga", 0.1329, 0.9093, 0.6492], ["Si", 0.5414, 0.4503, 0.7623], ["Ga", 0.122, 0.5798, 0.7564], ["Si", 0.8456, 0.7317, 0.8279], ["N", 0.0142, 0.6389, 0.7733], ["O", 0.8207, 0.6694, 0.9632], ["O", 0.3175, 0.6842, 0.6248], ["O", 0.8184, 0.3454, 0.7106], ["O", 0.8049, 0.4574, 0.6508], ["O", 0.4968, 0.4661, 0.9649], ["Si", 0.3532, 0.9673, 0.8245], ["Ga", 0.2161, 0.805, 0.8827], ["O", 0.7234, 0.3876, 0.8718], ["O", 0.7479, 0.1297, 0.8303], ["N", 0.8057, 0.3076, 0.7899], ["O", 0.8077, 0.3154, 0.9161], ["O", 0.618, 0.6611, 0.9283], ["Si", 0.4421, 0.164, 0.6729], ["Ga", 0.132, 0.5302, 0.8695], ["O", 0.0607, 0.0542, 0.7097], ["O", 0.1976, 0.8439, 0.62], ["O", 0.4511, 0.1439, 0.8169], ["O", 0.492, 0.8842, 0.7259], ["Ga", 0.162, 0.6829, 0.6409], ["Ga", 0.7495, 0.9349, 0.7163], ["Si", 0.1259, 0.2143, 0.6992], ["O", 0.1921, 0.3293, 0.9654], ["O", 0.6601, 0.1202, 0.8809], ["Ga", 0.6279, 0.1514, 0.8046], ["O", 0.9719, 0.1808, 0.7916], ["O", 0.5719, 0.7205, 0.6395], ["O", 0.9974, 0.7882, 0.7172], ["Ga", 0.6812, 0.1683, 0.7068], ["O", 0.8494, 0.1896, 0.9597], ["O", 0.029, 0.0507, 0.9649], ["Ga", 0.0568, 0.0641, 0.792], ["Si", 0.9842, 0.3994, 0.7071], ["Si", 0.7545, 0.5608, 0.6392], ["O", 0.2756, 0.9632, 0.9071], ["O", 0.3069, 0.7135, 0.8679], ["Ga", 0.9744, 0.6667, 0.9435], ["O", 0.6715, 0.8261, 0.6871], ["O", 0.0065, 0.4256, 0.6711], ["O", 0.6306, 0.4662, 0.6152], ["O", 0.6981, 0.7028, 0.8169], ["O", 0.6932, 0.4983, 0.7731], ["Ga", 0.8845, 0.0505, 0.943], ["O", 0.3954, 0.8396, 0.6736], ["N", 0.4886, 0.0976, 0.7006], ["N", 0.8102, 0.2492, 0.6253], ["Ga", 0.3635, 0.4489, 0.8839], ["N", 0.0797, 0.7391, 0.6679], ["O", 0.4689, 0.5555, 0.6861], ["O", 0.4221, 0.6614, 0.9626], ["O", 0.2191, 0.162, 0.8122]]}, "structure_after_r2scan": {"lattice_angstrom": [[9.567, 5.524, 0.0], [-9.567, 5.524, 0.0], [0.0, 0.0, 47.893]], "sites_fractional": [["Ga", 0.0034, 0.5039, 0.5834], ["Ga", 0.1707, 0.8367, 0.5834], ["Ga", 0.0063, 0.0015, 0.5872], ["Ga", 0.162, 0.328, 0.5845], ["Ga", 0.3295, 0.6633, 0.5867], ["Ga", 0.3314, 0.1734, 0.5861], ["Ga", 0.5117, 0.4946, 0.588], ["Ga", 0.6675, 0.835, 0.5824], ["Ga", 0.5059, 0.0021, 0.586], ["Ga", 0.6649, 0.3419, 0.5869], ["Ga", 0.8404, 0.6728, 0.5853], ["Ga", 0.8394, 0.185, 0.5903], ["N", 0.1701, 0.6686, 0.571], ["N", 0.3407, 0.0075, 0.5735], ["N", 0.1638, 0.163, 0.5704], ["N", 0.3391, 0.4984, 0.5756], ["N", 0.4984, 0.8309, 0.5728], ["N", 0.4982, 0.3302, 0.571], ["N", 0.6687, 0.6694, 0.5729], ["N", 0.836, 0.0073, 0.5766], ["N", 0.6671, 0.1719, 0.5733], ["N", 0.8343, 0.5022, 0.5725], ["N", 0.0033, 0.838, 0.5716], ["N", 0.0, 0.3369, 0.5713], ["Ga", 0.1671, 0.6666, 0.5309], ["Ga", 0.3354, 0.0026, 0.5321], ["Ga", 0.1666, 0.1658, 0.531], ["Ga", 0.3346, 0.4995, 0.5329], ["Ga", 0.4987, 0.833, 0.5314], ["Ga", 0.4996, 0.3324, 0.5313], ["Ga", 0.6665, 0.6657, 0.5315], ["Ga", 0.8358, 0.0033, 0.5327], ["Ga", 0.667, 0.1681, 0.5325], ["Ga", 0.8329, 0.4995, 0.5317], ["Ga", 0.0004, 0.8345, 0.5313], ["Ga", 0.9993, 0.3331, 0.5314], ["N", 0.0, 0.5, 0.5182], ["N", 0.1667, 0.8333, 0.5182], ["N", 0.0, 0.0, 0.5182], ["N", 0.1667, 0.3333, 0.5182], ["N", 0.3333, 0.6667, 0.5182], ["N", 0.3333, 0.1667, 0.5182], ["N", 0.5, 0.5, 0.5182], ["N", 0.6667, 0.8333, 0.5182], ["N", 0.5, 0.0, 0.5182], ["N", 0.6667, 0.3333, 0.5182], ["N", 0.8333, 0.6667, 0.5182], ["N", 0.8333, 0.1667, 0.5182], ["Ga", 0.0, 0.5, 0.4774], ["Ga", 0.1667, 0.8333, 0.4774], ["Ga", 0.0, 0.0, 0.4774], ["Ga", 0.1667, 0.3333, 0.4774], ["Ga", 0.3333, 0.6667, 0.4774], ["Ga", 0.3333, 0.1667, 0.4774], ["Ga", 0.5, 0.5, 0.4774], ["Ga", 0.6667, 0.8333, 0.4774], ["Ga", 0.5, 0.0, 0.4774], ["Ga", 0.6667, 0.3333, 0.4774], ["Ga", 0.8333, 0.6667, 0.4774], ["Ga", 0.8333, 0.1667, 0.4774], ["N", 0.1667, 0.6667, 0.464], ["N", 0.3333, 1.0, 0.464], ["N", 0.1667, 0.1667, 0.464], ["N", 0.3333, 0.5, 0.464], ["N", 0.5, 0.8333, 0.464], ["N", 0.5, 0.3333, 0.464], ["N", 0.6667, 0.6667, 0.464], ["N", 0.8333, 1.0, 0.464], ["N", 0.6667, 0.1667, 0.464], ["N", 0.8333, 0.5, 0.464], ["N", 0.0, 0.8333, 0.464], ["N", 1.0, 0.3333, 0.464], ["Ga", 0.1667, 0.6667, 0.4232], ["Ga", 0.3333, 1.0, 0.4232], ["Ga", 0.1667, 0.1667, 0.4232], ["Ga", 0.3333, 0.5, 0.4232], ["Ga", 0.5, 0.8333, 0.4232], ["Ga", 0.5, 0.3333, 0.4232], ["Ga", 0.6667, 0.6667, 0.4232], ["Ga", 0.8333, 1.0, 0.4232], ["Ga", 0.6667, 0.1667, 0.4232], ["Ga", 0.8333, 0.5, 0.4232], ["Ga", 0.0, 0.8333, 0.4232], ["Ga", 1.0, 0.3333, 0.4232], ["N", 0.0, 0.5, 0.4098], ["N", 0.1667, 0.8333, 0.4098], ["N", 0.0, 0.0, 0.4098], ["N", 0.1667, 0.3333, 0.4098], ["N", 0.3333, 0.6667, 0.4098], ["N", 0.3333, 0.1667, 0.4098], ["N", 0.5, 0.5, 0.4098], ["N", 0.6667, 0.8333, 0.4098], ["N", 0.5, 0.0, 0.4098], ["N", 0.6667, 0.3333, 0.4098], ["N", 0.8333, 0.6667, 0.4098], ["N", 0.8333, 0.1667, 0.4098], ["Ga", 0.0, 0.5, 0.3689], ["Ga", 0.1667, 0.8333, 0.3689], ["Ga", 0.0, 0.0, 0.3689], ["Ga", 0.1667, 0.3333, 0.3689], ["Ga", 0.3333, 0.6667, 0.3689], ["Ga", 0.3333, 0.1667, 0.3689], ["Ga", 0.5, 0.5, 0.3689], ["Ga", 0.6667, 0.8333, 0.3689], ["Ga", 0.5, 0.0, 0.3689], ["Ga", 0.6667, 0.3333, 0.3689], ["Ga", 0.8333, 0.6667, 0.3689], ["Ga", 0.8333, 0.1667, 0.3689], ["N", 0.1667, 0.6667, 0.3556], ["N", 0.3333, 1.0, 0.3556], ["N", 0.1667, 0.1667, 0.3556], ["N", 0.3333, 0.5, 0.3556], ["N", 0.5, 0.8333, 0.3556], ["N", 0.5, 0.3333, 0.3556], ["N", 0.6667, 0.6667, 0.3556], ["N", 0.8333, 1.0, 0.3556], ["N", 0.6667, 0.1667, 0.3556], ["N", 0.8333, 0.5, 0.3556], ["N", 0.0, 0.8333, 0.3556], ["N", 1.0, 0.3333, 0.3556], ["H", 0.3333, 1.0, 0.3343], ["H", 0.1667, 0.1667, 0.3343], ["H", 0.3333, 0.5, 0.3343], ["H", 0.5, 0.8333, 0.3343], ["H", 0.6667, 0.6667, 0.3343], ["H", 0.6667, 0.1667, 0.3343], ["H", 0.8333, 0.5, 0.3343], ["H", 0.0, 0.8333, 0.3343], ["H", 1.0, 0.3333, 0.3343], ["Ga", 0.9989, 0.501, 0.9987], ["Ga", 0.1605, 0.8251, 0.9968], ["Ga", 0.0006, 0.0006, 0.003], ["Ga", 0.1691, 0.3351, 0.0027], ["Ga", 0.3446, 0.6636, 0.997], ["Ga", 0.3295, 0.1642, 0.9987], ["Ga", 0.4963, 0.4935, 0.0016], ["Ga", 0.6697, 0.8338, 0.9996], ["Ga", 0.4936, 0.0001, 0.9969], ["Ga", 0.6655, 0.3306, 0.001], ["Ga", 0.8267, 0.6656, 0.0015], ["Ga", 0.8311, 0.1662, 0.0017], ["N", 0.1717, 0.6627, 0.0109], ["N", 0.3245, 0.9951, 0.0117], ["N", 0.1692, 0.1665, 0.0149], ["N", 0.3338, 0.4997, 0.0151], ["N", 0.503, 0.8375, 0.0115], ["N", 0.4973, 0.325, 0.0135], ["N", 0.6617, 0.6655, 0.0142], ["N", 0.834, 0.0027, 0.0143], ["N", 0.6629, 0.1611, 0.0136], ["N", 0.8336, 0.501, 0.0135], ["N", 0.998, 0.8312, 0.0133], ["N", 0.9982, 0.3349, 0.013], ["Ga", 0.1683, 0.6662, 0.0527], ["Ga", 0.3319, 0.9993, 0.0529], ["Ga", 0.1683, 0.167, 0.0549], ["Ga", 0.3338, 0.5013, 0.0547], ["Ga", 0.5002, 0.8343, 0.0528], ["Ga", 0.4991, 0.3315, 0.0542], ["Ga", 0.6659, 0.6669, 0.0545], ["Ga", 0.8328, 0.0002, 0.0547], ["Ga", 0.6651, 0.1648, 0.054], ["Ga", 0.8337, 0.5001, 0.0541], ["Ga", 0.0007, 0.8328, 0.054], ["Ga", 0.9997, 0.3342, 0.0542], ["N", 0.0, 0.5, 0.0676], ["N", 0.1667, 0.8333, 0.0676], ["N", 0.0, 0.0, 0.0676], ["N", 0.1667, 0.3333, 0.0676], ["N", 0.3333, 0.6667, 0.0676], ["N", 0.3333, 0.1667, 0.0676], ["N", 0.5, 0.5, 0.0676], ["N", 0.6667, 0.8333, 0.0676], ["N", 0.5, 0.0, 0.0676], ["N", 0.6667, 0.3333, 0.0676], ["N", 0.8333, 0.6667, 0.0676], ["N", 0.8333, 0.1667, 0.0676], ["Ga", 0.0, 0.5, 0.1085], ["Ga", 0.1667, 0.8333, 0.1085], ["Ga", 0.0, 0.0, 0.1085], ["Ga", 0.1667, 0.3333, 0.1085], ["Ga", 0.3333, 0.6667, 0.1085], ["Ga", 0.3333, 0.1667, 0.1085], ["Ga", 0.5, 0.5, 0.1085], ["Ga", 0.6667, 0.8333, 0.1085], ["Ga", 0.5, 0.0, 0.1085], ["Ga", 0.6667, 0.3333, 0.1085], ["Ga", 0.8333, 0.6667, 0.1085], ["Ga", 0.8333, 0.1667, 0.1085], ["N", 0.1667, 0.6667, 0.1218], ["N", 0.3333, 1.0, 0.1218], ["N", 0.1667, 0.1667, 0.1218], ["N", 0.3333, 0.5, 0.1218], ["N", 0.5, 0.8333, 0.1218], ["N", 0.5, 0.3333, 0.1218], ["N", 0.6667, 0.6667, 0.1218], ["N", 0.8333, 1.0, 0.1218], ["N", 0.6667, 0.1667, 0.1218], ["N", 0.8333, 0.5, 0.1218], ["N", 0.0, 0.8333, 0.1218], ["N", 1.0, 0.3333, 0.1218], ["Ga", 0.1667, 0.6667, 0.1627], ["Ga", 0.3333, 1.0, 0.1627], ["Ga", 0.1667, 0.1667, 0.1627], ["Ga", 0.3333, 0.5, 0.1627], ["Ga", 0.5, 0.8333, 0.1627], ["Ga", 0.5, 0.3333, 0.1627], ["Ga", 0.6667, 0.6667, 0.1627], ["Ga", 0.8333, 1.0, 0.1627], ["Ga", 0.6667, 0.1667, 0.1627], ["Ga", 0.8333, 0.5, 0.1627], ["Ga", 0.0, 0.8333, 0.1627], ["Ga", 1.0, 0.3333, 0.1627], ["N", 0.0, 0.5, 0.176], ["N", 0.1667, 0.8333, 0.176], ["N", 0.0, 0.0, 0.176], ["N", 0.1667, 0.3333, 0.176], ["N", 0.3333, 0.6667, 0.176], ["N", 0.3333, 0.1667, 0.176], ["N", 0.5, 0.5, 0.176], ["N", 0.6667, 0.8333, 0.176], ["N", 0.5, 0.0, 0.176], ["N", 0.6667, 0.3333, 0.176], ["N", 0.8333, 0.6667, 0.176], ["N", 0.8333, 0.1667, 0.176], ["Ga", 0.0, 0.5, 0.2169], ["Ga", 0.1667, 0.8333, 0.2169], ["Ga", 0.0, 0.0, 0.2169], ["Ga", 0.1667, 0.3333, 0.2169], ["Ga", 0.3333, 0.6667, 0.2169], ["Ga", 0.3333, 0.1667, 0.2169], ["Ga", 0.5, 0.5, 0.2169], ["Ga", 0.6667, 0.8333, 0.2169], ["Ga", 0.5, 0.0, 0.2169], ["Ga", 0.6667, 0.3333, 0.2169], ["Ga", 0.8333, 0.6667, 0.2169], ["Ga", 0.8333, 0.1667, 0.2169], ["N", 0.1667, 0.6667, 0.2303], ["N", 0.3333, 1.0, 0.2303], ["N", 0.1667, 0.1667, 0.2303], ["N", 0.3333, 0.5, 0.2303], ["N", 0.5, 0.8333, 0.2303], ["N", 0.5, 0.3333, 0.2303], ["N", 0.6667, 0.6667, 0.2303], ["N", 0.8333, 1.0, 0.2303], ["N", 0.6667, 0.1667, 0.2303], ["N", 0.8333, 0.5, 0.2303], ["N", 0.0, 0.8333, 0.2303], ["N", 1.0, 0.3333, 0.2303], ["H", 0.3333, 1.0, 0.2516], ["H", 0.1667, 0.1667, 0.2516], ["H", 0.3333, 0.5, 0.2516], ["H", 0.5, 0.8333, 0.2516], ["H", 0.6667, 0.6667, 0.2516], ["H", 0.6667, 0.1667, 0.2516], ["H", 0.8333, 0.5, 0.2516], ["H", 0.0, 0.8333, 0.2516], ["H", 1.0, 0.3333, 0.2516], ["O", 0.9767, 0.4263, 0.8427], ["O", 0.2553, 0.9428, 0.8546], ["O", 0.5402, 0.1757, 0.6472], ["Ga", 0.509, 0.5537, 0.8271], ["Si", 0.559, 0.944, 0.7551], ["O", 0.4655, 0.0047, 0.9599], ["O", 0.4614, 0.9225, 0.8302], ["O", 0.6426, 0.8813, 0.8618], ["O", 0.2886, 0.1504, 0.9559], ["N", 0.0319, 0.618, 0.8864], ["Si", 0.4579, 0.5596, 0.9441], ["Ga", 0.4742, 0.8118, 0.6451], ["O", 0.0595, 0.5693, 0.7142], ["O", 0.0597, 0.0081, 0.6264], ["Si", 0.4199, 0.3963, 0.7025], ["Si", 0.3894, 0.906, 0.7033], ["Si", 0.7264, 0.0487, 0.8629], ["O", 0.5176, 0.4322, 0.7294], ["Si", 0.9894, 0.9107, 0.7338], ["O", 0.9552, 0.8512, 0.812], ["O", 0.5156, 0.2077, 0.9101], ["O", 0.9965, 0.2501, 0.7043], ["O", 0.0646, 0.1692, 0.9222], ["O", 0.0253, 0.5119, 0.6222], ["Si", 0.3639, 0.2338, 0.8075], ["Si", 0.6629, 0.2509, 0.8949], ["Ga", 0.397, 0.0728, 0.9348], ["N", 0.7217, 0.0617, 0.7383], ["O", 0.8888, 0.7418, 0.9187], ["O", 0.281, 0.2439, 0.8807], ["Si", 0.6561, 0.1261, 0.644], ["Si", 0.0796, 0.723, 0.7033], ["Si", 0.4237, 0.658, 0.7799], ["O", 0.8271, 0.8588, 0.7407], ["Si", 0.5947, 0.6686, 0.6725], ["Ga", 0.2491, 0.0684, 0.88], ["O", 0.1243, 0.7834, 0.9599], ["Si", 0.1597, 0.1864, 0.9503], ["O", 0.2722, 0.0458, 0.6646], ["O", 0.4446, 0.3696, 0.8267], ["O", 0.4523, 0.3052, 0.6804], ["Ga", 0.902, 0.2712, 0.82], ["O", 0.3116, 0.235, 0.6209], ["O", 0.8608, 0.6914, 0.6229], ["Si", 0.8177, 0.3196, 0.9492], ["O", 0.0844, 0.2555, 0.6184], ["O", 0.6979, 0.6074, 0.6671], ["Si", 0.1579, 0.1804, 0.6348], ["O", 0.6987, 0.082, 0.6724], ["O", 0.2331, 0.8349, 0.7154], ["O", 0.812, 0.9059, 0.9162], ["O", 0.5543, 0.8121, 0.7709], ["O", 0.1614, 0.3836, 0.8753], ["O", 0.5217, 0.0366, 0.7744], ["O", 0.4661, 0.5873, 0.8625], ["Ga", 0.0736, 0.1895, 0.8826], ["O", 0.4671, 0.5396, 0.774], ["O", 0.6834, 0.3076, 0.964], ["O", 0.9993, 0.3768, 0.7447], ["Ga", 0.8628, 0.2167, 0.7629], ["Ga", 0.8264, 0.4849, 0.7877], ["O", 0.0588, 0.0092, 0.8774], ["Si", 0.7658, 0.7572, 0.9395], ["O", 0.2306, 0.8621, 0.8018], ["Ga", 0.0655, 0.8082, 0.7844], ["O", 0.2583, 0.3117, 0.7129], ["O", 0.1415, 0.1998, 0.6669], ["O", 0.3494, 0.4693, 0.9202], ["Ga", 0.4623, 0.7656, 0.8489], ["O", 0.8417, 0.5741, 0.8247], ["Ga", 0.8996, 0.8565, 0.8883], ["N", 0.0811, 0.9613, 0.7634], ["O", 0.7529, 0.8656, 0.9639], ["O", 0.8378, 0.7249, 0.8619], ["O", 0.414, 0.6521, 0.8143], ["O", 0.8928, 0.123, 0.8693], ["O", 0.2828, 0.6218, 0.7639], ["O", 0.5683, 0.9815, 0.6233], ["Ga", 0.8753, 0.5226, 0.8608], ["O", 0.4037, 0.277, 0.775], ["O", 0.9517, 0.4776, 0.9583], ["Si", 0.906, 0.398, 0.6443], ["Ga", 0.1197, 0.8984, 0.6495], ["Si", 0.5194, 0.4326, 0.7632], ["Ga", 0.1025, 0.5656, 0.7566], ["Si", 0.827, 0.7177, 0.828], ["N", 0.9952, 0.6238, 0.7739], ["O", 0.814, 0.6654, 0.9631], ["O", 0.3152, 0.6826, 0.625], ["O", 0.801, 0.3302, 0.7095], ["O", 0.798, 0.453, 0.6509], ["O", 0.487, 0.4617, 0.965], ["Si", 0.3366, 0.9534, 0.8249], ["Ga", 0.201, 0.7937, 0.8827], ["O", 0.7098, 0.3728, 0.8719], ["O", 0.7301, 0.1193, 0.8318], ["N", 0.7891, 0.2931, 0.7909], ["O", 0.7996, 0.309, 0.9162], ["O", 0.6096, 0.6557, 0.9286], ["Si", 0.4307, 0.1522, 0.6735], ["Ga", 0.1195, 0.5204, 0.8701], ["O", 0.041, 0.0408, 0.7108], ["O", 0.1871, 0.8352, 0.6205], ["O", 0.4324, 0.1294, 0.8172], ["O", 0.4736, 0.8697, 0.7266], ["Ga", 0.1595, 0.6787, 0.6422], ["Ga", 0.736, 0.9158, 0.7199], ["Si", 0.1083, 0.2001, 0.6997], ["O", 0.1839, 0.3247, 0.9654], ["O", 0.6475, 0.1055, 0.8831], ["Ga", 0.6107, 0.1365, 0.8054], ["O", 0.9547, 0.1659, 0.7925], ["O", 0.567, 0.7161, 0.6413], ["O", 0.983, 0.7768, 0.7176], ["Ga", 0.669, 0.15, 0.707], ["O", 0.8429, 0.185, 0.96], ["O", 0.0218, 0.0473, 0.9652], ["Ga", 0.0406, 0.0483, 0.7927], ["Si", 0.9676, 0.3865, 0.7075], ["Si", 0.7457, 0.5562, 0.6402], ["O", 0.2637, 0.9536, 0.9074], ["O", 0.2926, 0.7016, 0.8685], ["Ga", 0.9667, 0.6624, 0.9425], ["O", 0.6567, 0.8098, 0.6902], ["O", 0.9968, 0.4175, 0.6716], ["O", 0.6229, 0.4627, 0.6162], ["O", 0.6799, 0.6878, 0.8166], ["O", 0.6694, 0.4765, 0.7746], ["Ga", 0.8781, 0.0461, 0.9427], ["O", 0.3791, 0.8245, 0.6739], ["N", 0.4764, 0.0834, 0.7007], ["N", 0.8019, 0.2455, 0.6255], ["Ga", 0.3506, 0.4378, 0.8837], ["N", 0.0668, 0.728, 0.6682], ["O", 0.4537, 0.5415, 0.6865], ["O", 0.412, 0.656, 0.9623], ["O", 0.1995, 0.1446, 0.8139]]}, "definitions": "The barrier for holes is the channel's valence edge less the insulator's, and that for electrons is the insulator's conduction edge less the channel's. By our own rule, the glass's valence edge passes over one filled level for every 20 anions, which in oxides usually puts it 0.2 to 0.7 eV under the highest, and with nitrogen can put it further. Its conduction edge passes over up to as many empty levels that are spread over fewer than ten atoms.", "run_times": ["r²SCAN and HSE06 on the channel's crystal (4 atoms): 11 s on 16 vCPUs (Intel Xeon).", "melt, quench and vibrations of the glass with PET-MAD, 6 runs (123 atoms): 1,172 to 3,433 s each on 4 vCPUs (AMD EPYC, Intel Xeon).", "r²SCAN relaxation of the glass in the DFT code, 6 runs (123 atoms): 211 to 495 s each on 16 vCPUs (AMD EPYC, Intel Xeon).", "levels of the glass in the DFT code, once with HSE06 and twice with dielectric-dependent PBE0, 6 runs (123 atoms): 395 to 811 s each on 16 vCPUs (AMD EPYC, Intel Xeon).", "melt and quench of the insulator on the channel with PET-MAD, 10 runs (305 atoms): 1,363 to 1,988 s each on 16 vCPUs (AMD EPYC).", "r²SCAN relaxation of the stack in the DFT code, 10 runs (395 atoms): 344 to 1,067 s each on 16 vCPUs (Intel Xeon)."]}